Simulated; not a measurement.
{"formula": "Ba2Fe7O18", "space_group": "P-1", "property": "electric field gradients and quadrupole couplings", "method": {"name": "r²SCAN+U (U = 2.5 eV on Fe)", "program": "dft", "known_error": "In our tests on 74 crystals, none a known magnet or with a U, 83 quadrupole couplings lay typically 10% from the measured ones, but small ones can be far off, and in four salts with nearly degenerate d orbitals Fe's Mössbauer splittings were mostly 1.6 to 3 times too large."}, "notes": ["The gradients are for atoms at rest. Vzz is the tensor's principal value of largest size. A coupling is the size of eQVzz/h, for the isotope's tabulated quadrupole moment Q (Stone, IAEA, INDC(NDS)-0833, 2021). A site's number counts its element's sites in the structure's order.", "The gradients are those of the magnetic state, whose order, uneven filling of the orbitals or slight distortion can give a site a gradient or an asymmetry that the structure's symmetry forbids. Where it makes a site's atoms differ, the largest is given. An NQR line leaves out the hyperfine field of that order, which would split it.", "The remaining notes are on the crystal's structure and ground state.", "In our tests on oxides, the gap in r²SCAN with a U missed measured ones by 0.5 eV on average, and was about as often too wide as too narrow.", "r²SCAN+U can choose the wrong magnetic order, or give one to a crystal that really has none."], "caution": "Some of these results are doubtful; see the notes after them.", "values": {"sites": {"Ba": {"Vzz_1e21_V_per_m2": -3.41, "asymmetry": 0.51, "isotope": "137Ba", "quadrupole_coupling_size_MHz": 19.5, "highest_NQR_line_MHz": 10.2}, "Fe1": {"Vzz_1e21_V_per_m2": -3.01, "asymmetry": 0.64}, "Fe2": {"Vzz_1e21_V_per_m2": -4.39, "asymmetry": 0.34}, "Fe3": {"Vzz_1e21_V_per_m2": 2.6, "asymmetry": 0.55}, "Fe4": {"Vzz_1e21_V_per_m2": -2.74, "asymmetry": 0.67}, "O1": {"Vzz_1e21_V_per_m2": 9.64, "asymmetry": 0.73, "Vzz_axis": "at 20° to its shortest bond (to Fe)", "isotope": "17O", "quadrupole_coupling_size_MHz": 5.97, "highest_NQR_line_MHz": 1.65}, "O2": {"Vzz_1e21_V_per_m2": 8.68, "asymmetry": 0.54, "Vzz_axis": "at 16° to its shortest bond (to Fe)", "isotope": "17O", "quadrupole_coupling_size_MHz": 5.37, "highest_NQR_line_MHz": 1.53}, "O3": {"Vzz_1e21_V_per_m2": 10.9, "asymmetry": 0.98, "isotope": "17O", "quadrupole_coupling_size_MHz": 6.77, "highest_NQR_line_MHz": 1.8}, "O4": {"Vzz_1e21_V_per_m2": 10.3, "asymmetry": 0.87, "Vzz_axis": "towards a neighbouring Fe", "isotope": "17O", "quadrupole_coupling_size_MHz": 6.36, "highest_NQR_line_MHz": 1.72}, "O5": {"Vzz_1e21_V_per_m2": -8.95, "asymmetry": 0.5, "Vzz_axis": "at 89° to its shortest bond (to Fe)", "isotope": "17O", "quadrupole_coupling_size_MHz": 5.54, "highest_NQR_line_MHz": 1.59}, "O6": {"Vzz_1e21_V_per_m2": -10.3, "asymmetry": 0.24, "Vzz_axis": "at 84° to its shortest bond (to Fe)", "isotope": "17O", "quadrupole_coupling_size_MHz": 6.38, "highest_NQR_line_MHz": 1.89}, "O7": {"Vzz_1e21_V_per_m2": -5.16, "asymmetry": 0.29, "Vzz_axis": "at 74° to its shortest bond (to Fe)", "isotope": "17O", "quadrupole_coupling_size_MHz": 3.19, "highest_NQR_line_MHz": 0.942}, "O8": {"Vzz_1e21_V_per_m2": -11.7, "asymmetry": 0.4, "Vzz_axis": "at 87° to its shortest bond (to Fe)", "isotope": "17O", "quadrupole_coupling_size_MHz": 7.26, "highest_NQR_line_MHz": 2.12}, "O9": {"Vzz_1e21_V_per_m2": 8.79, "asymmetry": 0.41, "Vzz_axis": "towards a neighbouring Fe", "isotope": "17O", "quadrupole_coupling_size_MHz": 5.44, "highest_NQR_line_MHz": 1.58}}}, "structure": {"cell": {"a": 6.666, "b": 6.906, "c": 7.205, "alpha": 94.31, "beta": 92.37, "gamma": 115.61}, "sites": [["Ba", "2i", 0.3157, 0.6893, 0.1323], ["Fe", "1a", 0, 0, 0], ["Fe", "2i", 0.1759, 0.8645, 0.6733], ["Fe", "2i", 0.1824, 0.3836, 0.6909], ["Fe", "2i", 0.4022, 0.2789, 0.3815], ["O", "2i", 0.0877, 0.7728, 0.4341], ["O", "2i", 0.0902, 0.2814, 0.9036], ["O", "2i", 0.1, 0.597, 0.7618], ["O", "2i", 0.1271, 0.15, 0.2532], ["O", "2i", 0.251, 0.9893, 0.9231], ["O", "2i", 0.2882, 0.1741, 0.6111], ["O", "2i", 0.3222, 0.512, 0.4806], ["O", "2i", 0.4682, 0.5602, 0.8061], ["O", "2i", 0.4966, 0.9074, 0.6652]], "relaxed_in": "r²SCAN+U (U = 2.5 eV on Fe)", "starting_structure": "a guess, made by putting other elements into another crystal's structure, and relaxing or resizing it with learned potentials"}, "ground_state": {"method": "r²SCAN+U", "program": "dft", "energy_above_hull_meV_per_atom": 142, "magnetic_order": "antiferromagnetic"}, "notes_on_the_results": {"notes": ["By Löwdin's projections, O3's p orbital along the axis of Vzz holds 1.46 electrons, and the two across it 1.70 each on average; O6's p orbital along the axis of Vzz holds 1.79 electrons, and the two across it 1.57 each on average; O8's p orbital along the axis of Vzz holds 1.79 electrons, and the two across it 1.52 each on average. These counts move charge from anions to cations, so they compare only between sites with like neighbours, and to about 0.03 electron. In our tests such counts followed large changes of a gradient, but not always those of about 10%.", "Where the asymmetry is near 1, Vzz's sign and axis say little.", "The remaining notes are on the crystal's structure and ground state.", "The electrons with a U may settle in several states, and this is the lowest that a search found in this cell."]}, "run_times": {"this_property": ["r²SCAN+U single point with electric field gradients (54 atoms, 192 k-points, spin-polarised): 5.5 min on 32 vCPUs (AMD EPYC).", "r²SCAN+U single point (54 atoms, 192 k-points, spin-polarised): 6.5 min on 32 vCPUs (AMD EPYC).", "Together these used 6.4 vCPU-hours."]}}